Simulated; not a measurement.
{"formula": "Mg2HgZnSe4", "space_group": "I-42m", "property": "surface energy and band edges", "of": {"face": "(0 0 1)", "terminations": ["half a plane of HgZn, with 2 Se at 1.46 Å beneath it as cut", "half a plane of HgZn, with 2 Se at 1.46 Å beneath it as cut"]}, "method": {"name": "r²SCAN+rVV10 on a slab, with HSE06 for the band edges that are marked so", "program": "dft", "known_error": "In our tests on ten faces, ionisation energies were on average 0.4 eV off in HSE06 and 0.8 in r²SCAN, and up to 1.1 and 1.7 too low (MgO), and seven faces' affinities 0.3 and 0.4 eV off on average, and up to 0.9 and 1.2; the surface energy is untested."}, "notes": ["The cut leaves half of one plane on each side, and a face that ends in a whole plane can have very different values.", "The cut breaks 5.7 Hg–Se (2.67 Å) and 5.7 Zn–Se (2.45 Å) bonds per nm², for the two new faces together.", "The slab's two sides end in the same planes, but their atoms may lie differently, so its energy and stress are their means, and any pair of numbers has one for each.", "The slab is bare and stoichiometric. A learned potential (PET-OMat) chose its cut and starting positions, from which r²SCAN+rVV10 relaxed it, with its middle held. A reconstruction may have been missed.", "The remaining notes are on the crystal's structure and ground state.", "The gap in r²SCAN+rVV10 is typically 20 to 30% too narrow, by our tests.", "With spin–orbit coupling a gap in r²SCAN+rVV10 is usually too narrow, so it needn't be nearer the real one than the gap without."], "caution": "Some of these results are doubtful; see the notes after them.", "structure": {"cell": {"a": 5.936, "c": 11.681}, "sites": [["Mg", "4d", 0, 0.5, 0.25], ["Hg", "2a", 0, 0, 0], ["Zn", "2b", 0, 0, 0.5], ["Se", "8i", 0.2338, 0.2338, 0.3747]], "relaxed_in": "r²SCAN+rVV10", "starting_structure": "a calculated one from the Alexandria database", "slab": {"atoms": 64, "thickness_A": 23.4, "surface_cell": {"a": 8.4, "b": 8.4, "gamma": 90.0}}}, "values": {"mean_surface_energy_J_per_m2": 0.64, "ionisation_energy_eV": [6.26, 6.55], "electron_affinity_eV": [4.64, 4.94], "ionisation_energy_hse06_eV": [6.55, 6.84], "electron_affinity_hse06_eV": [4.41, 4.71], "mean_tensile_surface_stress_averaged_over_directions_N_per_m": 0.0, "outer_atoms_move_out_from_slab_middle_A": [{"Hg": -1.28, "Zn": -1.47}, {"Hg": 1.68, "Zn": -1.54}]}, "ground_state": {"method": "r²SCAN+rVV10", "program": "dft", "energy_above_hull_meV_per_atom": 29, "magnetic_order": "none"}, "notes_on_the_results": {"notes": ["Relaxing forms new Se–Se bonds of 2.40 Å.", "It moves Hg atoms by up to 1.7 Å, so the values are of a face that has rearranged, and may no longer end as it was cut.", "The final run, on a finer mesh than the relaxation's, leaves forces of up to 0.12 eV/Å, so the moves are rough.", "The values leave out spin–orbit coupling, which takes the crystal's gap from 1.62 to 1.51 eV, and can move both band edges."]}, "run_times": {"this_property": ["The learned potential PET-OMat, first guess at the structure, which DFT may not use (8 atoms): 7 s on 4 vCPUs (Intel Xeon).", "The learned potential PET-OMat, screening and relaxations of candidate slabs, 3 runs (at most 128 atoms): from 39 s (1 face) to 5.8 min (13 faces) on 16 vCPUs, summing to 7.2 min.", "r²SCAN+rVV10 single point, 11 runs: from 16 s (40 atoms, 3 k-points, cell with vacuum) to 2.7 min (64 atoms, 49 k-points, cell with vacuum) on 16 vCPUs (AMD EPYC), summing to 8.7 min.", "r²SCAN+rVV10 single point (24 atoms, 4 k-points, cell with vacuum): 26 s on 4 vCPUs (AMD EPYC).", "r²SCAN+rVV10 single point, 4 runs: from 8 s (8 atoms, 54 k-points) to 32 s (24 atoms, 9 k-points, cell with vacuum) on 4 vCPUs, summing to 79 s.", "r²SCAN+rVV10 relaxation in a fixed cell (24 atoms, 9 k-points, cell with vacuum, 4 steps): 1.7 min on 4 vCPUs (Intel Xeon Platinum 8488C).", "r²SCAN+rVV10 relaxation in a fixed cell, 5 runs (cell with vacuum): from 32 s (40 atoms, 3 k-points, 6 steps) to 65 s (64 atoms, 4 k-points, 7 steps) on 16 vCPUs (AMD EPYC), summing to 3.7 min.", "r²SCAN+rVV10 single point with band energies, 3 runs (cell with vacuum): from 40 s (40 atoms, 9 k-points, bands at 13 k-points) to 3.2 min (64 atoms, 8 k-points, bands at 18 k-points) on 16 vCPUs (AMD EPYC), summing to 5.3 min.", "r²SCAN+rVV10 single point with band energies, 2 runs (8 atoms, bands at 1 k-point): 8 s (32 k-points) and 10 s (75 k-points) on 4 vCPUs (AMD EPYC).", "HSE06 single point, 4 runs: from 14 s (8 atoms, 75 k-points) to 2.4 min (48 atoms, 4 k-points, cell with vacuum) on 16 vCPUs (AMD EPYC), summing to 4.9 min.", "Together these used 8.2 vCPU-hours.", "These runs were for 3 cuts of its faces together."]}}